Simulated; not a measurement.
{"formula": "CsH4F5", "space_group": "I4_1/a", "property": "band gap", "method": {"name": "HSE06, without phonons or spin–orbit coupling, but for the values that name the coupling", "program": "dft"}, "notes": ["HSE06's band edges were sought on its k-mesh, at points where the ground state's bands lie at or near their edges, and where its own levels pointed to a narrower gap. So a place that symmetry doesn't fix is usually taken from those bands, and is only rough.", "Coordinates of k are in the reciprocal axes of the conventional cell."], "structure": {"origin_choice": 2, "cell": {"a": 6.683, "c": 13.877}, "sites": [["Cs", "4a", 0, 0.25, 0.125], ["H", "16f", 0.1196, 0.1159, 0.6869], ["F", "4b", 0, 0.25, 0.625], ["F", "16f", 0.1972, 0.0238, 0.7256]], "relaxed_in": "r²SCAN", "starting_structure": "a guess, made by putting other elements into another crystal's structure, and relaxing or resizing it with learned potentials"}, "values": {"band_gap_eV": 9.57, "gap_type": "indirect", "valence_top_at": "near k = (0.6, 0, 0)", "conduction_bottom_at": "Γ", "least_direct_gap_eV": 9.66, "least_direct_gap_at": "Γ", "band_gap_with_spin_orbit_eV": 9.54}, "ground_state": {"method": "r²SCAN", "program": "dft", "energy_above_hull_meV_per_atom": 0, "band_gap_eV": 8.25, "magnetic_order": "none"}, "notes_on_the_results": {"notes": ["The gap with spin–orbit coupling is HSE06's, less the 0.03 eV that the coupling takes from the gap in r²SCAN on this structure."], "on_the_method": {"known_error": "In our tests on 19 halides to which it gave over 6 eV, HSE06 was 2 eV narrower than the measured gap on average."}}, "run_times": {"this_property": ["HSE06 single point with band energies (20 atoms, 16 k-points, bands at 5 k-points): 11 s on 16 vCPUs (AMD EPYC).", "r²SCAN+SOC single point with band energies (20 atoms, 32 k-points, with a search for the band edges over many further k-points): 10 s on 16 vCPUs (AMD EPYC).", "Together these used 5.6 vCPU-minutes.", "Of these, the runs added for a study of the band edges with spin–orbit coupling (methods run: r²SCAN+SOC) used 2.7 vCPU-minutes.", "A calculation may also rest on runs that weren't added for it."]}}